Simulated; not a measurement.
{"formula": "AgPb4O4Cl", "space_group": "P4/n", "property": "effective masses", "method": {"name": "r²SCAN+rVV10 without spin–orbit coupling or phonons, as the bare bands' conductivity masses, averaged over each edge's carriers at 300 K", "program": "The DFT code and BoltzTraP2 26.3.1", "known_error": "In our tests against HSE06 with spin–orbit coupling, r²SCAN's mean masses were 8% off for the electrons of 12 semiconductors and 13% off for the holes of nine, which were mostly too light."}, "notes": ["A carrier's mass is the harmonic mean over directions.", "The distance to the next band is the least at one k-point, among the states within 0.1 eV of the edge.", "Spin–orbit coupling on its heavy atoms can change the masses markedly.", "Coordinates of k are in the reciprocal axes of the conventional cell.", "The remaining notes are on the crystal's structure and ground state.", "r²SCAN+rVV10 puts Cu's and Ag's filled d levels too high, so such a compound's gap is typically 0.8 to 1.5 eV too narrow, and can close.", "With spin–orbit coupling a gap in r²SCAN+rVV10 is usually too narrow, so it needn't be nearer the real one than the gap without."], "values": {"electron_mass_mₑ": 0.65, "electron_masses_by_direction_mₑ": {"in the ab plane": 0.59, "along c": 0.79}, "electron_density_of_states_mass_mₑ": 1.6, "effective_density_of_conduction_states_at_300_K_per_cm3": 5e+19, "conduction_bottom_at": "near k = (0.16, 0.44, 0.5)", "distance_to_the_next_conduction_band_eV": 0.0, "hole_mass_mₑ": 0.87, "hole_masses_by_direction_mₑ": {"in the ab plane": 2.1, "along c": 0.4}, "hole_density_of_states_mass_mₑ": 1.2, "effective_density_of_valence_states_at_300_K_per_cm3": 3.2e+19, "valence_top_at": "Γ", "distance_to_the_next_valence_band_eV": 0.21}, "structure": {"origin_choice": 2, "cell": {"a": 8.156, "c": 6.251}, "sites": [["Ag", "2c", 0.25, 0.25, 0.0873], ["Pb", "8g", 0.063, 0.603, 0.2357], ["O", "8g", 0.0069, 0.8412, 0.081], ["Cl", "2c", 0.25, 0.25, 0.4943]], "relaxed_in": "r²SCAN+rVV10", "starting_structure": "a measured one from the Crystallography Open Database"}, "ground_state": {"method": "r²SCAN+rVV10", "program": "dft", "energy_above_hull_meV_per_atom": 11, "magnetic_order": "none"}, "run_times": {"this_property": ["r²SCAN+rVV10 single point with band energies, 6 runs (20 atoms, 24 k-points): from 10 s (bands at 26 k-points) to 39 s (bands at 250 k-points) on 16 vCPUs (AMD EPYC), summing to 2.6 min.", "r²SCAN+rVV10 single point with band energies (20 atoms, 24 k-points, bands at 1 k-point): 12 s on 4 vCPUs (AMD EPYC).", "BoltzTraP2, band interpolation and Boltzmann transport (20 atoms, 6 bands, 659 irreducible k-points): 11 s on 4 vCPUs (Intel Xeon).", "Together these used 43 vCPU-minutes."]}}